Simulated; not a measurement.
{"formula": "BaSb", "space_group": "Pbca", "property": "orbital make-up of the electronic states", "method": {"name": "r²SCAN+rVV10, with Löwdin's projections of the states", "program": "our DFT code", "known_error": "In our tests on 61 crystals, our DFT code and VASP agreed within 0.05 eV on a centre and 1 point on a share nine times in ten, but another choice of orbitals often changes a share by 10 to 60% of itself, and typically moves a centre by 0.1 eV, or by 0.3 for an early metal's d and 0.7 for a metal's p."}, "notes": ["Our DFT code projects the states on free atoms' orbitals, made orthogonal by Löwdin's method, and our own script averages over energy, so counts and shares are approximate.", "A shell's centre is the mean energy of the middle 80% of its filled states, over all its element's atoms, and its marks are the means around their 10% and 90% points. Its count includes its share of the bonds, so a formally empty shell has one too.", "Energies are from the valence-band top, and states are counted down to −17 eV. A shell may have gaps between its marks, so its centre is a mean and needn't be a level. Weight in a distant band can pull a mark far out, and the centre too.", "The shares of the highest filled and the lowest empty state are means over any states that are degenerate with them. Those within 0.3 eV can differ, since a flatter band nearby can outweigh that state.", "The rest of the states lies in shells that aren't named, such as most elements' outer s, or in no orbital, as between the atoms. Most metals' empty p shells aren't projected on, so their neighbours' counts and shares take in part of that weight.", "The empty d shell of Ba is projected on for the shares, and not for the counts.", "The d shell of Ba is wide enough to take in part of the neighbours' states, so its weight in the filled states can be too high.", "These states are calculated without spin–orbit coupling, which would split Ba 5p and Sb 5p.", "The remaining notes are on the crystal's structure and ground state.", "Without spin–orbit coupling, a narrow gap in r²SCAN+rVV10 of a compound of Sb, Te, Hg or Tl can be too wide as well as too narrow."], "caution": "The crystal's structure or ground state is in some doubt; see the notes after the results.", "values": {"filled_shells": {"Ba 5p": {"electrons_per_atom": 6.0, "centre_eV": -13.71, "lower_mark_eV": -13.9, "upper_mark_eV": -13.5}, "Sb 5s": {"electrons_per_atom": 1.8, "centre_eV": -8.42, "lower_mark_eV": -9.7, "upper_mark_eV": -6.9}, "Sb 5p": {"electrons_per_atom": 4.4, "centre_eV": -1.59, "lower_mark_eV": -3.7, "upper_mark_eV": -0.5}}, "shares_within_0.3_eV_of_the_valence_band_top_percent": {"Sb 5p": 70, "Ba 5d": 27, "the rest": 3}, "shares_within_0.3_eV_of_the_conduction_band_bottom_percent": {"Ba 5d": 63, "Sb 5p": 27, "Sb 5s": 2, "the rest": 7}, "shares_of_the_highest_filled_state_percent": {"Sb 5p": 71, "Ba 5d": 27, "the rest": 2}, "shares_of_the_lowest_empty_state_percent": {"Ba 5d": 54, "Sb 5p": 25, "Sb 5s": 6, "the rest": 14}}, "structure": {"cell": {"a": 6.516, "b": 9.283, "c": 11.003}, "sites": [["Ba", "8c", 0.1347, 0.1947, 0.1205], ["Sb", "8c", 0.1383, 0.0219, 0.3997]], "relaxed_in": "r²SCAN+rVV10", "starting_structure": "a calculated one from the Alexandria database"}, "ground_state": {"method": "r²SCAN+rVV10", "program": "our DFT code", "energy_above_hull_meV_per_atom": 57, "magnetic_order": "none"}, "notes_on_the_results": {"notes": ["The highest energy at which Ba 5p holds most of the states is −13.51 eV, and the next band begins 3.60 eV above that.", "The remaining notes are on the crystal's structure and ground state.", "Another structure of this formula, one from OQMD in space group P-62m, lies 55 meV per atom below the crystal."]}, "run_times": {"this_property": ["Our DFT code, r²SCAN+rVV10 single point with density of states, 2 runs (16 atoms, 60 k-points, 270-point k-mesh for the density of states): 67 to 68 s each on 16 vCPUs (Intel Xeon).", "Of these, the runs added for the analysis of the shells (methods run: r²SCAN+rVV10) used 18 vCPU-minutes.", "Of these, the runs added for the analysis of the band edges (methods run: r²SCAN+rVV10) used 18 vCPU-minutes.", "A calculation may also rest on runs that weren't added for it."]}}